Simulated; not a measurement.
{"formula": "Rb2CuIrCl6", "space_group": "P-3m1", "property": "electric field gradients and quadrupole couplings", "method": {"name": "r²SCAN+rVV10", "program": "dft", "known_error": "These runs use's own PAW data, which differ from the ground state's."}, "notes": ["The gradients are for atoms at rest. Vzz is the tensor's principal value of largest size. A coupling is the size of eQVzz/h, for the isotope's tabulated quadrupole moment Q (Stone, IAEA, INDC(NDS)-0833, 2021).", "Spin–orbit coupling is left out, which can move the gradients at and beside Ir. In our tests it moved some heavy elements' by next to nothing, and Bi's in Bi₂Se₃ by over half.", "The remaining notes are on the crystal's structure and ground state.", "r²SCAN binds monovalent Cu in halides too weakly against divalent Cu and the metal, by 0.3 to 0.5 eV for each Cu atom in our tests against measurement. So it makes the real CuCl, CuBr and CuI unstable, and halides with less Cu too stable.", "r²SCAN+rVV10 puts Cu's and Ag's filled d levels too high, so such a compound's gap is typically 1 to 2 eV too narrow, and can close."], "structure": {"cell": {"a": 6.889, "c": 5.929}, "sites": [["Rb", "2d", "1/3", "2/3", 0.259], ["Cu", "1a", 0, 0, 0], ["Ir", "1b", 0, 0, 0.5], ["Cl", "6i", 0.1619, 0.8381, 0.7316]], "relaxed_in": "r²SCAN+rVV10", "starting_structure": "a calculated one, made by putting other elements into a structure from the Materials Project or the Crystallography Open Database and relaxing it with the learned potential PET-OMat"}, "values": {"sites": {"Rb": {"Vzz_1e21_V_per_m2": 2.19, "asymmetry": 0.0, "isotope": "87Rb", "quadrupole_coupling_size_MHz": 7.06, "highest_NQR_line_MHz": 3.53}, "Cu": {"Vzz_1e21_V_per_m2": 0.76, "asymmetry": 0.0, "isotope": "63Cu", "quadrupole_coupling_size_MHz": 4.04, "highest_NQR_line_MHz": 2.02}, "Ir": {"Vzz_1e21_V_per_m2": 1.79, "asymmetry": 0.0, "Vzz_axis": "along c", "isotope": "191Ir", "quadrupole_coupling_size_MHz": 35.3, "highest_NQR_line_MHz": 17.6}, "Cl": {"Vzz_1e21_V_per_m2": 17.5, "asymmetry": 0.31, "isotope": "35Cl", "quadrupole_coupling_size_MHz": 34.6, "highest_NQR_line_MHz": 17.6}}}, "ground_state": {"method": "r²SCAN+rVV10", "program": "dft", "energy_above_hull_meV_per_atom": 35, "magnetic_order": "none"}, "notes_on_the_results": {"notes": ["By Löwdin's projections in the DFT code, Ir's d orbitals hold 7.70 electrons, and dxy + dx²−y² − (dxz + dyz)/2 − dz² is +0.01, with z along the axis of Vzz. These counts move charge from anions to cations, so they compare only between sites with like neighbours, and to about 0.03 electron. A positive imbalance makes Vzz more positive, but uneven p orbitals, which aren't counted, often outweigh it.", "The gradient at Ir is less sure than the known error says."]}, "run_times": {"this_property": ["r²SCAN+rVV10 single point with electric field gradients (10 atoms, 180 k-points): 44 s on 4 vCPUs (Intel Xeon).", "r²SCAN+rVV10 single point (10 atoms, 180 k-points): 27 s on 4 vCPUs (Intel Xeon).", "Together these used 4.7 vCPU-minutes."]}}